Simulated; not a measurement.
{"formula": "Bi3O4At", "space_group": "P4/mmm", "property": "refractive index and optical absorption", "method": {"name": "r²SCAN with spin–orbit coupling, by independent particles, with the shift that would give HSE06's gap without the coupling, and without excitons, local fields or phonons", "program": "dft", "known_error": "In our tests it missed 15 measured gaps of compounds of Tl, Pb or Bi by 0.4 eV on average, mostly too low, and eight refractive indices were 4% too high."}, "notes": ["Each transition is smeared by 0.1 eV, which limits how well an onset is placed.", "The remaining notes are on the crystal's structure and ground state.", "Nearly all the compounds of At from which the hull is built are copies of like elements' compounds, so a missing competing phase is likelier than usual.", "Spin–orbit coupling, left out unless a result names it, is strong in At. In our r²SCAN tests it raised four astatides' formation energies by 0.2 eV per At atom, lowered KAtF₄'s by as much, and narrowed the astatides' gaps by up to 0.9 eV.", "The ground state's two gaps alone don't show whether spin–orbit coupling has inverted the bands.", "With spin–orbit coupling a gap in r²SCAN is usually too narrow, unless the bands are inverted, so it needn't be nearer the real one than the gap without."], "caution": "Some of these results are doubtful; see the notes after them.", "structure": {"cell": {"a": 3.994, "c": 9.909}, "sites": [["Bi", "1a", 0, 0, 0], ["Bi", "2h", 0.5, 0.5, 0.2546], ["O", "4i", 0, 0.5, 0.1484], ["At", "1b", 0, 0, 0.5]], "relaxed_in": "r²SCAN", "starting_structure": "a guess, made by putting other elements into another crystal's structure, with its cell estimated from like compounds, by learned potentials and a fit to DFT's volumes"}, "values": {"refractive_index_at_long_wavelengths": 2.98, "electronic_permittivity": 8.85, "refractive_index_at_589_nm": 2.96, "refractive_index_at_589_nm_by_polarisation": {"across c": 2.94, "along c": 2.98}, "birefringence_at_long_wavelengths": 0.39, "birefringence_at_589_nm": 0.032, "abbe_number": null, "onset_of_direct_absorption_at_1_per_μm_eV": 0.78, "onset_above_band_gap_eV": 0.07, "onset_of_direct_absorption_at_10_per_μm_eV": 2.31, "direct_absorption_at_589_nm_per_μm": 7.8, "efficiency_of_an_ideal_solar_cell_0.5_μm_thick_by_direct_absorption_percent": 21.5}, "ground_state": {"method": "r²SCAN", "program": "dft", "energy_above_hull_meV_per_atom": 26, "magnetic_order": "none"}, "notes_on_the_results": {"notes": ["Every transition is moved up by 0.35 eV, which without the coupling would make the least direct gap 1.85 eV, as in HSE06. The coupling narrows r²SCAN's least direct gap by 1.07 eV, to 0.43 eV, which the shift makes 0.78 eV. It narrows r²SCAN's band gap by 0.54 eV, and the same change turns the 1.25 eV in HSE06 into 0.71 eV.", "Some polarisation reaches 1 per μm at 0.78 eV, and at 1.55 eV all of them do, a spread of 0.77 eV. By axis, it is first reached at 0.78 eV across c and 1.55 eV along c.", "Up to 8 eV, the mean ε₂, smoothed by 0.1 eV, has peaks of 2.4 at 1.0 eV, 9.0 at 4.0 eV, 8.3 at 5.1 eV and 6.8 at 6.8 eV.", "Light of 589 nm lies above the direct gap, so the index there is the real part of a complex one, which we haven't tested and which can change fast with the wavelength. The mean index rises by 0.0620 from 656 to 486 nm, for an Abbe number of 31.6, which doesn't count, since the crystal absorbs at or near those wavelengths.", "Sunlight (AM1.5G) offers 60.3 mA/cm² above the band gap of 0.71 eV, of which a film 500 nm thick on a mirror, with no reflection at its front, absorbs 54.5 by direct transitions. With only the radiative loss of a perfect absorber with that gap, a film's efficiency would be 21.5%.", "Without the coupling, by the same functional and shift, absorption would reach 1 per μm at 1.85 eV, which is 0.60 eV above its band gap of 1.25 eV; the spread between polarisations would be 0.98 eV; at 589 nm the absorption would be 4.8 per μm and the index 2.97; a film's efficiency would be 15.2%.", "The remaining notes are on the crystal's structure and ground state.", "Another structure of this formula, one built by analogy with a form of Bi₃O₄I, in space group Pnna, lies 7 meV per atom below the crystal.", "At its size, the gap in r²SCAN is typically 20 to 40% too narrow, by our tests, and can be under half the real one."]}, "run_times": {"this_property": ["r²SCAN single point, 2 runs (8 atoms): 3 s (64 k-points) and 6 s (256 k-points) on 4 vCPUs (AMD EPYC).", "HSE06 single point with band energies (8 atoms, 147 k-points, bands at 3 k-points): 15 s on 16 vCPUs (AMD EPYC).", "r²SCAN+SOC single point with band energies (8 atoms, 100 k-points, with a search for the band edges over many further k-points): 56 s on 16 vCPUs (Intel Xeon).", "r²SCAN+SOC single point with independent-particle optics (8 atoms, 216 k-points, 13,824-point k-mesh for the optics, 64 empty bands): 10 min on 32 vCPUs (AMD EPYC).", "r²SCAN single point with independent-particle optics (8 atoms, 216 k-points, 13,824-point k-mesh for the optics, 32 empty bands): 1.8 min on 16 vCPUs (AMD EPYC).", "r²SCAN single point with independent-particle optics (8 atoms, 196 k-points, 32 empty bands, k·p interpolation between the k-points): 87 s on 4 vCPUs (AMD EPYC).", "Together these used 6.4 vCPU-hours."]}}